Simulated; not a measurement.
{"formula": "RbKCo2Se4", "space_group": "C2", "property": "relaxed structure and formation energy", "method": {"name": "r²SCAN+rVV10", "program": "dft"}, "notes": ["A learned potential took the relaxation's first steps, and DFT finished it. No distortion of lower symmetry was looked for, except any that an order of spins or orbitals brings, so the crystal may be unstable against one.", "The hull is built from a list of measured and predicted phases of these elements, in the same method. Most of those were relaxed by a learned potential and then loosely by DFT, which in a few left the potential's cell as it was.", "In our tests the cohesive energies of 22 transition metals missed by 0.4 eV per atom on average, and a compound carries its elements' errors in proportion.", "The states at the Fermi level are averaged over about 0.1 eV.", "A label such as Co1 counts that element's sites, in the structure's order.", "Our list of phases has no other structure of this formula, so none was compared.", "Without a U, r²SCAN+rVV10 can turn an insulating sulfide or selenide with moments into a metal, as r²SCAN did GaV₄S₈ in our tests, though most such metals had no gap in HSE06 either.", "r²SCAN+rVV10 can give a metal moments that are too large, or that the real one lacks, and can choose the wrong order."], "caution": "Some of these results are doubtful; see the notes after them.", "structure": {"cell": {"a": 7.214, "b": 11.596, "c": 5.606, "beta": 113.22}, "sites": [["Rb", "2a", 0, 0, 0], ["K", "2b", 0, 0.7247, 0.5], ["Co", "2a", 0, 0.3611, 0], ["Co", "2b", 0, 0.3553, 0.5], ["Se", "4c", 0.1918, 0.4725, 0.3501], ["Se", "4c", 0.2, 0.2473, 0.8558]], "relaxed_in": "r²SCAN+rVV10", "before_relaxation": {"source": "a calculated one from the Open Quantum Materials Database", "space_group": "C2", "cell": {"a": 7.253, "b": 11.625, "c": 5.487, "beta": 112.25}, "sites": [["Rb", "2a", 0, 0, 0], ["K", "2b", 0, 0.7246, 0.5], ["Co", "2a", 0, 0.3587, 0], ["Co", "2b", 0, 0.3607, 0.5], ["Se", "4c", 0.1879, 0.4729, 0.342], ["Se", "4c", 0.1949, 0.2494, 0.8449]]}}, "values": {"formation_energy_eV_per_atom": -0.709, "energy_above_hull_meV_per_atom": 48, "cohesive_energy_eV_per_atom": 3.53, "band_gap_eV": 0.0, "states_at_fermi_level_per_eV_per_atom": 0.35, "unenhanced_sommerfeld_coefficient_mJ_per_K2_per_mol_of_atoms": 0.81, "density_g_per_cm3": 4.3, "volume_Å3_per_atom": 26.94, "magnetic_order": "antiferromagnetic", "kind_of_order_is_decided_in_this_method": false, "net_moment_μB_per_formula_unit": 0.0, "dimensions_of_bonding": 3, "is_polar": true, "nearest_neighbours_Å": {"Co–Se": 2.3, "K–Se": 3.41, "Rb–Se": 3.45}, "neighbours": {"Rb": "8 Se (4 at 3.45, 2 at 3.51 and 2 at 3.54 Å)", "K": "8 Se (2 at 3.41, 4 at 3.48 and 2 at 3.53 Å)", "Co1": "4 Se (2 at 2.30 and 2 at 2.32 Å) and 2 Co at 2.80 Å [CoSe₄ tetrahedron, angles 106 to 112°]", "Co2": "4 Se at 2.32 Å and 2 Co at 2.80 Å [CoSe₄ tetrahedron, angles 105 to 115°]", "Se1": "2 Co at 2.30 and 2.32 Å (75° apart), 2 Rb at 3.45 and 3.51 Å and 2 K at 3.48 and 3.53 Å", "Se2": "2 Co at 2.32 Å (74° apart), 2 K at 3.41 and 3.48 Å and 2 Rb at 3.45 and 3.54 Å"}, "shortest_distances_of_other_pairs_Å": {"K–Co": 3.91, "Rb–Co": 3.95}, "lowest_mixture_of_other_formulas": [{"formula": "KCo4Se8", "space_group": "C2/m", "share_of_atoms": 0.464, "formation_energy_eV_per_atom": -0.491, "structure_is_by_analogy": true}, {"formula": "Rb2CoSe2", "space_group": "Ibam", "share_of_atoms": 0.312, "formation_energy_eV_per_atom": -0.984, "structure_is_from": "the Materials Project"}, {"formula": "K2CoSe2", "space_group": "Ibam", "share_of_atoms": 0.223, "formation_energy_eV_per_atom": -0.991, "structure_is_from": "the Materials Project"}], "energy_above_that_mixture_meV_per_atom": 48}, "notes_on_the_results": {"notes": ["Through its 4 Se, each Co shares edges with 2 Co. That count leaves out Rb and K.", "The formation energy is relative to bcc Rb, bcc K, ferromagnetic fcc Co (lower in r²SCAN+rVV10 than its usual form) and trigonal Se.", "The magnetic order is undecided, since the lowest states are too close to rank with confidence."], "on_the_method": {"known_error": "On compounds with a large volume per atom in our tests, it missed measured formation enthalpies by 0.06 eV per atom and volumes by 1.7% on average. Its competing phases and elements may have used any of our builds. Put on one zero, their energies agreed within 0.13 meV per atom in nine of ten, but about one magnetic run in fifty ended in another state."}}, "run_times": {"relaxation_and_ground_state": ["The learned potential PET-OMat, first guess at the structure, which DFT may not use (8 atoms): 9 s on 4 vCPUs (Intel Xeon).", "r²SCAN+rVV10 single point, 2 runs (8 atoms): 23 s (45 k-points, spin-polarised) and 27 s (175 k-points, light settings) on 4 vCPUs (Intel Xeon).", "r²SCAN+rVV10 single point, 32 runs (spin-polarised): from 6 s (8 atoms, 160 k-points, light settings) to 2.0 min (16 atoms, 270 k-points) on 16 vCPUs, summing to 17 min.", "r²SCAN+rVV10 relaxation, 6 runs: from 18 s (8 atoms, 200 k-points, spin-polarised, 6 steps) to 99 s (16 atoms, 96 k-points, spin-polarised, 5 steps) on 16 vCPUs, summing to 4.6 min.", "r²SCAN+rVV10 single point with band energies (16 atoms, 270 k-points, bands at 193 k-points, spin-polarised): 4.4 min on 16 vCPUs (Intel Xeon).", "Together these used 6.9 vCPU-hours."]}}